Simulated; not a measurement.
{"property": "migration barrier of a dopant or an impurity", "host": "MgO", "host_structure": "rock-salt", "guest": "Sb", "defect": "interstitial Sb", "charge": -1, "unpaired_electrons": 0, "choice_of_charge": "A rough first look in r²SCAN tried the charges +5, +3, +1 and −1. This one was taken as the lowest of those over part of the gap. It needn't be the stable one at a given Fermi level.", "definition": "The highest point of the lowest path that was found on which the guest can travel without end in at least one direction, counted from the defect's lowest form (a form is a relaxed local minimum), at a fixed charge and spin. As for diffusion in equilibrium, the path needn't pass through that form, though a guest that starts there has to get out of it first. The guest may take a host atom's site while that atom stays beside it (within 3.3 Å for the lowest form, unless the path has a lower one, and about 4.7 Å on the way, or 0.3 Å more in the larger cell). It leaves out the energy to form the defect, and any trapping at others.", "method": "Plane-wave PAW DFT in our DFT code, on the host's r²SCAN lattice, with the supercell fixed and all atoms free. Forms were relaxed from many starts and joined by climbing-image elastic bands, in r²SCAN at 420 eV, in 128 sites with one mean-value k-point. The search then went on from its low forms and hops in 250 sites with the Γ point. In all it took 84 relaxations and 61 bands in r²SCAN. r²SCAN's barrier is from single points on the deciding structures, at 520 eV with one mean-value k-point. HSE06's adds to each of those the change from r²SCAN to HSE06 in the 128-site cell, where both relaxed the forms and the bands. HSE06 had no search of its own. The barrier has no spin polarisation. Single points at 420 eV, with the searches' k-points, then tested the lowest form and the highest saddle against r²SCAN's triplet and, if that lay under 2.5 eV above, against a start with opposite spins. Warnings about magnetism can come from those. A charged cell has a uniform background, and no correction, which would nearly cancel in a barrier. There is no zero-point, thermal, spin–orbit or added dispersion term.", "known_errors": "Against measured barriers of interstitials, r²SCAN missed 13 in covalent semiconductors, mostly silicon, by 0.11 eV on average (at worst 0.75 too low); 5 of H, Li and He in TiO₂, SnO₂ and In₂O₃ by 0.42 eV on average (at worst 1.15 too low); and 10 loosely measured ones, most in nitrides, by 0.43 eV on average (at worst 1.15 too low). HSE06 did about as well. None was of a halogen or in HfO₂, ZrO₂ or Al₂O₃, and a measured barrier can include trapping or be along a harder direction. The search can miss a lower form or path. A second one, with other random starts and twice the effort, moved 3 of 97 barriers by over 0.1 eV. VASP, on the same structures, came within 0.02 eV of 18 r²SCAN barriers of closed-shell defects in hosts with a gap, on average, and 0.11 at worst.", "migration_barrier_eV": {"r2SCAN": 0.8, "HSE06": 0.77}, "r2SCAN_barrier_is_for_travel": "in all three dimensions", "directions": {"about": "These are r²SCAN's as relaxed, and those by extent count from form A. Directions and planes are in the conventional cell, and stand for their equivalents, which together may span more dimensions than one path does. All but the lowest had a lighter search, and so are upper bounds.", "r2SCAN_barriers_by_extent_of_travel_eV": {"in all three dimensions": 0.8}, "if_it_never_rests_on_a_host_site": {"r2SCAN_barrier_eV": 4.69, "from_a_form_whose_r2SCAN_energy_is_eV": 2.08, "which_is": "Sb 0.8 Å from a site of Mg, with a displaced Mg atom 2.6 Å from it. Nearest to the guest are 2 O at 2.27 to 2.29 Å, 5 Mg at 2.53 to 2.80 Å and 3 O at 2.63 to 2.82 Å."}}, "path": {"about": "Structures and energies here are r²SCAN's as relaxed, before the final single points, and energies count from form A. A letter stands for all of a form's copies by symmetry, and a hop may be taken either way. Up to five of the lowest forms are listed, with those on the path. Other atoms than those named may lie well off their sites.", "forms": {"A": {"r2SCAN_energy_eV": 0.0, "is": "Sb 0.5 Å from a site of O, with a displaced O atom 2.0 Å from it. Nearest to the guest are 1 O at 1.96 Å and 3 Mg at 2.35 Å."}, "B": {"r2SCAN_energy_eV": 0.28, "is": "Sb on a site of O, with a displaced O atom 2.0 Å from it. Nearest to the guest are 1 O at 1.96 Å and 4 Mg at 2.35 to 2.42 Å."}, "C": {"r2SCAN_energy_eV": 1.18, "is": "Sb on a site of O, with a displaced O atom 3.1 Å from it. Nearest to the guest are 6 Mg at 2.40 to 2.41 Å."}, "D": {"r2SCAN_energy_eV": 2.08, "is": "Sb 0.8 Å from a site of Mg, with a displaced Mg atom 2.6 Å from it. Nearest to the guest are 2 O at 2.27 to 2.29 Å, 5 Mg at 2.53 to 2.80 Å and 3 O at 2.63 to 2.82 Å."}, "E": {"r2SCAN_energy_eV": 2.17, "is": "Sb 0.7 Å from a site of Mg, with a displaced Mg atom 2.5 Å from it. Nearest to the guest are 2 O at 2.21 to 2.37 Å, 4 Mg at 2.53 to 2.76 Å and 3 O at 2.62 to 2.76 Å."}}, "hops": [{"hop": 1, "between": ["A", "A"], "largest_moves": "Sb by 2.2 Å, O by 1.3 Å and O by 1.3 Å", "r2SCAN_energies_along_it_eV": [0.0, 0.17, 0.66, 0.8, 0.66, 0.39, 0.11, 0.0], "is_the_highest": true}, {"hop": 2, "between": ["A", "A"], "largest_moves": "O by 1.7 Å and Sb by 0.5 Å", "r2SCAN_energies_along_it_eV": [0.0, 0.1, 0.31, 0.31, 0.15, 0.0]}], "a_sequence_of_hops_that_repeats": [1, 2], "at_the_highest_saddle": "Nearest to the guest are 2 O at 2.12 Å, 2 Mg at 2.32 Å and 2 Mg at 2.57 Å."}, "r2SCAN_as_relaxed_by_sites_in_the_supercell_eV": {"128": 0.83, "250": 0.8, "128, for the larger cell's form and saddle": 0.77}, "structures": {"about": "The cells are the host's r²SCAN ones. The atoms are those within 4.5 Å of the guest, in Å from it, as r²SCAN relaxed them. The saddle needn't lie beside the lowest form.", "space_group": "Fm-3m (225)", "conventional_cell_ang": [[4.204, 0.0, 0.0], [0.0, 4.204, 0.0], [0.0, 0.0, 4.204]], "supercell_ang": [[0.0, 10.511, 10.511], [10.511, 0.0, 10.511], [10.511, 10.511, 0.0]], "lowest_form": ["Sb 0.00 0.00 0.00", "O 1.14 1.13 -1.13", "Mg -2.26 0.47 -0.47", "Mg 0.47 0.47 2.26", "Mg 0.47 -2.26 -0.47", "Mg 0.26 0.26 -2.59", "Mg 0.26 2.59 -0.25", "Mg 2.59 0.25 -0.25", "O -1.97 -1.98 -0.27", "O -1.97 0.27 1.98", "O 0.27 -1.97 1.98", "Mg -1.81 -1.81 1.81", "O -1.96 0.30 -2.49", "O -1.96 2.49 -0.30", "O 0.30 -1.96 -2.49", "O 0.30 2.49 1.96", "O 2.49 0.30 1.96", "O 2.49 -1.96 -0.30", "Mg -1.83 -1.83 -2.34", "Mg -1.83 2.34 1.83", "Mg 2.34 -1.83 1.83", "O 0.11 2.59 -2.59", "O 2.59 0.11 -2.59", "O 2.59 2.59 -0.11", "Mg -1.86 2.44 -2.44", "Mg 2.44 -1.86 -2.44", "Mg 2.44 2.44 1.86", "Mg 2.30 2.30 -2.30", "O -4.10 0.29 -0.29", "O 0.29 -4.10 -0.29", "O 0.29 0.29 4.10", "Mg -3.98 -1.87 -0.26", "Mg -3.98 0.26 1.87", "Mg -1.87 -3.98 -0.26", "Mg -1.87 0.26 3.98", "Mg 0.26 -3.98 1.87", "Mg 0.26 -1.87 3.98"], "highest_saddle": ["Sb 0.00 0.00 0.00", "O -0.20 -1.49 -1.49", "O -0.20 1.49 1.49", "Mg -0.58 -1.59 1.59", "Mg -0.58 1.59 -1.59", "Mg 2.10 -1.05 -1.05", "Mg 2.10 1.05 1.05", "Mg -2.21 -1.09 -1.09", "Mg -2.21 1.09 1.09", "O 2.30 -1.18 1.18", "O 2.31 1.18 -1.18", "O -2.47 -1.28 1.28", "O -2.47 1.28 -1.28", "Mg -0.11 -3.29 -1.05", "Mg -0.11 3.29 1.05", "Mg -0.11 -1.05 -3.29", "Mg -0.11 1.05 3.29", "O -0.14 -1.12 3.34", "O -0.14 -3.34 1.12", "O -0.14 1.12 -3.34", "O -0.14 3.34 -1.12", "Mg 2.02 -1.07 3.14", "Mg 2.02 -3.14 1.07", "Mg 2.02 1.07 -3.14", "Mg 2.02 3.14 -1.07", "O 2.01 1.04 3.19", "O 2.01 -3.19 -1.04", "O 2.01 3.19 1.04", "O 2.01 -1.04 -3.19", "O -2.27 -3.22 -1.03", "O -2.27 3.22 1.03", "O -2.27 -1.03 -3.22", "O -2.27 1.03 3.22", "Mg -2.38 -3.29 1.05", "Mg -2.38 -1.05 3.29", "Mg -2.38 3.29 -1.05", "Mg -2.38 1.05 -3.29", "O 4.16 -1.07 -1.07", "O 4.16 1.07 1.07", "Mg 4.19 -1.07 1.07", "Mg 4.19 1.07 -1.07"]}, "warnings_in_any_run_including_those_set_aside": {"cutoff_below_recommended": "The cutoff of 420 eV is below the recommended 500 eV.", "neb_end_point": "The last end point has a residual force of 0.0524 eV/Å, so the barrier from this end point is underestimated.", "lost_moment": "An atom or the cell lost its initial magnetic moment."}, "run_times": ["a first look at one charge, with several r²SCAN relaxations side by side, in our DFT code (129 atoms): 304 s on 16 vCPUs (AMD EPYC).", "a stretch of the search, which is many r²SCAN relaxations and elastic bands, in our DFT code, 3 runs (129 to 251 atoms): 2,112 to 6,732 s each on 16 vCPUs (AMD EPYC).", "r²SCAN single point, in our DFT code, 2 runs (129 atoms): 30 to 42 s each on 16 vCPUs (AMD EPYC).", "r²SCAN single point, at the higher cutoff and on the finer mesh, in our DFT code, 3 runs (251 atoms): 52 to 62 s each on 16 vCPUs (AMD EPYC).", "relaxations in r²SCAN and then in HSE06, in our DFT code (129 atoms): 135 s on 16 vCPUs (AMD EPYC).", "elastic bands in r²SCAN and then in HSE06, with their ends' relaxations, in our DFT code, 2 runs (129 atoms): 603 to 621 s each on 16 vCPUs (AMD EPYC).", "HSE06 single point, in our DFT code (129 atoms): 91 s on 16 vCPUs (AMD EPYC).", "r²SCAN single points that test a closed shell against spin-polarised states, in our DFT code, 3 runs (129 to 251 atoms): 82 to 383 s each on 16 vCPUs (AMD EPYC)."]}